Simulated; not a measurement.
{"formula": "Rb2PbNpO6", "space_group": "Fm-3m", "property": "effective masses", "method": {"name": "r²SCAN without spin–orbit coupling or phonons, as the bare bands' conductivity masses, averaged over each edge's carriers at 300 K", "program": "The DFT code and BoltzTraP2 26.3.1"}, "notes": ["The distance to the next band is the least at one k-point, among the states within 0.1 eV of the edge.", "The masses are averaged over magnetic domains.", "The moments are held in their order, which a real crystal may have lost at 300 K. Another order, even of nearly the same energy, can halve or double a heavy mass.", "Values are capped at 50 mₑ. A heavier mass is only rough, and the interpolation's noise can make it far too light.", "In reality an actinide's 5f bands are much changed by spin–orbit coupling and by correlation, which are left out, so the figures for any edge that is made of them are only a rough guide.", "The remaining notes are on the crystal's structure and ground state.", "A partly filled 5f shell has several states in r²SCAN, and a calculation can end in one that is up to 0.1 eV per atom above the lowest, with another gap and another ranking of the magnetic orders.", "The ground state's moments on neptunium are the spins alone, without the orbital moments that spin–orbit coupling brings. The real moments on neptunium, and their order, may be quite different, or they may vanish.", "r²SCAN puts the filled 5f levels of neptunium too high and the empty ones too low, so the real gap may be much wider than r²SCAN's, as it was by 1.5 to 2 eV in our tests of three dioxides.", "r²SCAN can choose the wrong magnetic order, or give one to a crystal that really has none."], "caution": "Some of these results are doubtful; see the notes after them.", "structure": {"cell": {"a": 8.524}, "sites": [["Rb", "8c", 0.25, 0.25, 0.25], ["Pb", "4a", 0, 0, 0], ["Np", "4b", 0.5, 0.5, 0.5], ["O", "24e", 0.258, 0, 0]], "relaxed_in": "r²SCAN", "starting_structure": "a calculated one from the Alexandria database"}, "values": {"electron_mass_mₑ": 1.8, "electron_density_of_states_mass_mₑ": 4.5, "effective_density_of_conduction_states_at_300_K_per_cm3": 2.4e+20, "distance_to_the_next_conduction_band_of_its_spin_eV": 0.13, "hole_mass_mₑ": "over 50", "hole_density_of_states_mass_mₑ": 36, "effective_density_of_valence_states_at_300_K_per_cm3": 5.5e+21, "distance_to_the_next_valence_band_of_its_spin_eV": 0.32}, "ground_state": {"method": "r²SCAN", "program": "dft", "energy_above_hull_meV_per_atom": 22, "magnetic_order": "antiferromagnetic"}, "notes_on_the_results": {"notes": ["Holes: 4100 mₑ in all directions. Their density-of-states mass, with all bands and valleys, is 36.3 mₑ. At the edge's own wavevector, the next band of its spin lies 0.61 eV lower. Among the states within 0.1 eV of the edge, that vertical distance falls to about 0.32 eV.", "The gap of these bands, 1.25 eV, is well under HSE06's, 2.45, so their edges may be other states than the real ones, or have other shapes.", "The magnetic cell is twice as large as the crystal's primitive cell. That folds the bands, so the next band can be the same one, brought from another wavevector."], "on_the_method": {"known_error": "We have no test on magnets or on bands as narrow as its holes', whose masses depend strongly on the functional, and whose real carriers often hop as small polarons."}}, "run_times": {"this_property": ["r²SCAN single point with band energies, 5 runs (20 atoms, 108 k-points, spin-polarised): from 11 s (bands at 30 k-points) to 2.6 min (bands at 320 k-points) on 16 vCPUs, summing to 5.4 min.", "BoltzTraP2, band interpolation and Boltzmann transport (20 atoms, 14 bands, 373 irreducible k-points): 5 s on 4 vCPUs (AMD EPYC).", "Together these used 86 vCPU-minutes."]}}